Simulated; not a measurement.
{"formula": "Cr4Se3S3", "space_group": "R3", "property": "Bader charges", "method": {"name": "r²SCAN, with Bader's analysis of the density", "program": "our DFT code", "known_error": "In our tests on over 100 crystals, our DFT code's and VASP's mean charges of an element differed by 0.01 e in the median, and by about 0.3 e at most, in perchlorates, where our DFT code's match a calculation with all the electrons."}, "notes": ["A Bader charge is not an oxidation state: in a salt it's usually smaller, and in an alloy it also counts how the atoms share the space.", "Our own script averages the atoms' charges, and gives any maximum of the density on a bond between two like atoms of a non-metal or metalloid to those atoms.", "The remaining notes are on the crystal's structure and ground state.", "r²SCAN can choose the wrong magnetic order, or give one to a crystal that really has none."], "caution": "The crystal's structure or ground state is in some doubt; see the notes after the results.", "structure": {"cell": {"a": 6.117, "c": 17.286}, "sites": [["Cr", "3a", 0, 0, -0.0104], ["Cr", "3a", 0, 0, 0.1542], ["Cr", "3a", 0, 0, 0.3385], ["Cr", "3a", 0, 0, 0.6667], ["Se", "9b", 0.0042, 0.6576, 0.9127], ["S", "9b", 0.0166, 0.345, 0.7394]], "relaxed_in": "r²SCAN", "starting_structure": "a calculated one from the Materials Project"}, "values": {"mean_charges_e": {"Cr": 1.33, "Se": -0.8, "S": -0.97}, "mean_basin_volumes_Å3": {"Cr": 10.0, "Se": 25.6, "S": 23.3}}, "ground_state": {"method": "r²SCAN", "program": "our DFT code", "energy_above_hull_meV_per_atom": 11, "magnetic_order": "antiferromagnetic"}, "notes_on_the_results": {"notes": ["The remaining notes are on the crystal's structure and ground state.", "Against the structure on which the magnetic orders were first compared, the lowest one's relaxation shifts atoms by up to 0.06 Å.", "Without a U, the gap in r²SCAN of a compound with moments on an open d shell can be several times too narrow."]}, "run_times": {"this_property": ["Our DFT code, r²SCAN single point with Bader charges (20 atoms, 108 k-points, spin-polarised): 60 s on 16 vCPUs (AMD EPYC)."]}}